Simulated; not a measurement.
{"formula": "Fr6NiSi2O8", "space_group": "P-1", "property": "refractive index and optical absorption", "method": {"name": "r²SCAN+U by independent particles, moved to HSE06's gap, without excitons, local fields, phonons or spin–orbit coupling", "program": "dft", "known_error": "In our tests on 54 crystals with direct gaps over 1.2 eV, it missed the refractive index measured below the gap by 3% on average, while Abbe numbers were about a quarter too high, and absorption near the edge was often only half the measured."}, "notes": ["The onsets share the error of HSE06's gap. In our tests on eight compounds of Cr, Fe, Co or Ni without moments, HSE06's gap was always wider than the measured one, by 0.5 to 2.3 eV, about as much as it lay above plain r²SCAN's.", "The remaining notes are on the crystal's structure and ground state.", "Nearly all the compounds of Fr from which the hull is built are copies of like elements' compounds, so a missing competing phase is likelier than usual.", "In a compound of low-spin Fe, Co or Ni without moments, the gap in r²SCAN+U can be too wide as well as too narrow."], "caution": "Some of these results are doubtful; see the notes after them.", "structure": {"cell": {"a": 7.077, "b": 7.177, "c": 8.153, "alpha": 88.02, "beta": 88.52, "gamma": 69.51}, "sites": [["Fr", "2i", 0.2021, 0.203, 0.5098], ["Fr", "2i", 0.2765, 0.2837, 0.0187], ["Fr", "2i", 0.3418, 0.6675, 0.3297], ["Ni", "1a", 0, 0, 0], ["Si", "2i", 0.2187, 0.7675, 0.7803], ["O", "2i", 0.011, 0.9714, 0.7679], ["O", "2i", 0.1818, 0.574, 0.7096], ["O", "2i", 0.2286, 0.7609, 0.9851], ["O", "2i", 0.4147, 0.8012, 0.6943]], "relaxed_in": "r²SCAN+U (U = 2.4 eV on Ni)", "starting_structure": "a guess, made by putting other elements into another crystal's structure, with its cell estimated from like compounds, by learned potentials and a fit to DFT's volumes"}, "values": {"refractive_index_at_long_wavelengths": 1.78, "electronic_permittivity": 3.16, "refractive_index_at_589_nm": 1.81, "refractive_index_at_589_nm_by_polarisation": {"at 42° from c": 1.79, "at 27° from a": 1.8, "at 48° from c": 1.83}, "birefringence_at_long_wavelengths": 0.036, "birefringence_at_589_nm": 0.044, "abbe_number": 36, "onset_of_direct_absorption_at_1_per_μm_eV": 4.11, "onset_above_band_gap_eV": 0.57, "onset_of_direct_absorption_at_10_per_μm_eV": 5.07, "direct_absorption_at_589_nm_per_μm": 0, "efficiency_of_an_ideal_solar_cell_0.5_μm_thick_by_direct_absorption_percent": 0.1}, "ground_state": {"method": "r²SCAN+U", "program": "dft", "energy_above_hull_meV_per_atom": 12, "magnetic_order": "none"}, "notes_on_the_results": {"notes": ["Every transition is moved up by 0.88 eV, which makes the least direct gap 3.59 eV, as in HSE06. The band gap in HSE06 is 3.54 eV, and without phonons nothing is absorbed between the two.", "The transition across r²SCAN+U's least direct gap, at Γ, is forbidden or nearly so: its Kane energy 2|p|²/m is under 0.01 eV. The first transition at that point whose mean Kane energy is 1 eV or more lies 1.49 eV higher.", "Direct absorption that is under 1 per μm, but can still matter in a thick piece, begins at the least direct gap of 3.59 eV.", "Some polarisation reaches 1 per μm at 4.08 eV, but from 4.26 to 4.46 eV none does, and only at 5.02 eV do they all. The first polarisation lies at 26° from b and the last at 43° from c, 90° apart. In between, the strongest absorption falls back to 0.28 per μm, at 4.32 eV.", "Up to 11 eV, the mean ε₂, smoothed by 0.1 eV, has peaks of 2.4 at 5.2 eV, 1.6 at 6.4 eV and 2.6 at 7.7 eV.", "A weaker band lies below the main absorption, and the onset at 1 per μm may be either's.", "If this gap lies between the filled and the empty d levels of Ni, HSE06 may overstate it, since in pyrite it sets such levels over 1 eV farther apart than GW does (Zhang and Jiang, 2021, Front. Chem. 9, 747972). The onsets would then be too high, and the index too low."]}, "run_times": {"this_property": ["HSE06 single point with band energies (17 atoms, 36 k-points, bands at 6 k-points): 35 s on 32 vCPUs (Intel Xeon).", "r²SCAN+U single point with independent-particle optics, 2 runs (17 atoms, 120 k-points): 65 s (1 k-point for the optics, 38 empty bands) and 16 min (78 empty bands, k·p interpolation between the k-points) on 16 vCPUs (Intel Xeon).", "Together these used 4.9 vCPU-hours."]}}